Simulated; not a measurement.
{"formula": "KSrPd4", "space_group": "F-43m", "property": "Bader charges", "method": {"name": "r²SCAN, with Bader's analysis of the density", "program": "our DFT code", "known_error": "In our tests on over 100 crystals, our DFT code's and VASP's mean charges of an element differed by 0.01 e in the median, and by about 0.3 e at most, in perchlorates, where our DFT code's match a calculation with all the electrons."}, "notes": ["A Bader charge is not an oxidation state: in a salt it's usually smaller, and in an alloy it also counts how the atoms share the space.", "Our own script averages the atoms' charges, and gives any maximum of the density on a bond between two like atoms of a non-metal or metalloid to those atoms.", "Electrons between the atoms, as in an electride, count as an atom's unless the density has a maximum there."], "structure": {"cell": {"a": 7.825}, "sites": [["K", "4a", 0, 0, 0], ["Sr", "4c", 0.25, 0.25, 0.25], ["Pd", "16e", 0.6249, 0.6249, 0.6249]], "relaxed_in": "r²SCAN", "starting_structure": "a calculated one from the Open Quantum Materials Database"}, "values": {"mean_charges_e": {"K": 0.68, "Sr": 1.38, "Pd": -0.52}, "mean_basin_volumes_Å3": {"K": 16.6, "Sr": 18.0, "Pd": 21.3}}, "ground_state": {"method": "r²SCAN", "program": "our DFT code", "energy_above_hull_meV_per_atom": 0, "magnetic_order": "none"}, "run_times": {"this_property": ["Our DFT code, r²SCAN single point with Bader charges (6 atoms, 9×9×9 k-mesh): 19 s on 4 vCPUs (Intel Xeon)."]}}